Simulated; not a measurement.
{"formula": "HfB", "space_group": "Cmcm", "property": "electric field gradients and quadrupole couplings", "method": {"name": "r²SCAN", "program": "dft", "known_error": "In our tests on 74 crystals, 83 quadrupole couplings of various elements lay typically 10% from the measured ones, and within 25% four times in five, though small ones can be far off."}, "notes": ["The gradients are for atoms at rest. Vzz is the tensor's principal value of largest size. A coupling is the size of eQVzz/h, for the isotope's tabulated quadrupole moment Q (Stone, IAEA, INDC(NDS)-0833, 2021).", "Spin–orbit coupling is left out, which can move the gradients at and beside Hf. In our tests it moved some heavy elements' by next to nothing, and Bi's in Bi₂Se₃ by over half."], "caution": "Some of these results are doubtful; see the notes after them.", "structure": {"cell": {"a": 3.506, "b": 9.136, "c": 3.223}, "sites": [["Hf", "4c", 0, 0.1424, 0.25], ["B", "4c", 0, 0.4438, 0.25]], "relaxed_in": "r²SCAN", "starting_structure": "a calculated one from the Alexandria database"}, "values": {"sites": {"Hf": {"Vzz_1e21_V_per_m2": -11.6, "asymmetry": 0.07, "isotope": "177Hf", "quadrupole_coupling_size_MHz": 945, "highest_NQR_line_MHz": 202}, "B": {"Vzz_1e21_V_per_m2": -0.35, "asymmetry": 0.4, "Vzz_axis": "along a", "isotope": "11B", "quadrupole_coupling_size_MHz": 0.343, "highest_NQR_line_MHz": 0.176}}}, "ground_state": {"method": "r²SCAN", "program": "dft", "energy_above_hull_meV_per_atom": 25, "magnetic_order": "none"}, "notes_on_the_results": {"notes": ["By Löwdin's projections, B's p orbital along the axis of Vzz holds 0.95 electrons, and the two across it 0.86 each on average. These counts move charge from anions to cations, so they compare only between sites with like neighbours, and to about 0.03 electron. In our tests an imbalance of under 0.2 electron followed the gradient poorly.", "At Hf, a coarser mesh of k-points may change the gradient by up to a quarter, or by 0.04 × 10²¹ V/m² where it is small.", "The remaining notes are on the crystal's structure and ground state.", "Another structure of this formula, one built by analogy with a form of TiB, in space group Pnma, lies 12 meV per atom below the crystal."]}, "run_times": {"this_property": ["r²SCAN single point with electric field gradients, 2 runs (4 atoms): 26 s (19,968 k-points) and 27 s (7,488 k-points) on 16 vCPUs.", "r²SCAN single point (4 atoms, 4,080 k-points): 34 s on 4 vCPUs (AMD EPYC).", "Together these used 16 vCPU-minutes."]}}